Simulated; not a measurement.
{"series": "The ions of ScH₃₋ₙ(NH2)ₙ, in the gas", "what_changes": "the number of H ligands that NH2 replaces, n", "about": "These values are gathered from the members' own records, and the series may have further members that aren't given here. A pair of members is compared in the methods that have both. The methods disagree on it if two put it in opposite orders, each by more than any stated margin, and it's otherwise too close to tell if one is within that margin. Signs are counted likewise. A percentage is null where the mean size is within the margin. Agreement between methods doesn't show that they're right.", "quantities": [{"quantity": "the vertical ionisation energy, in eV", "methods_and_checks": ["Single points in PySCF, in a triple-zeta basis with diffuse functions (quadruple zeta for CCSD(T)), on ωB97X-D3(BJ) structures, with a shared spin–orbit shift and, unless the value is vertical, zero-point energy. A member may never have been made. The check that follows covers only the members that are marked as within it. On 24 measured vertical ionisation energies of transition metals' compounds (d⁰ and d¹⁰ halides and oxides, metallocenes and two carbonyls), ωB97M-V is off by a mean of 0.22 eV (2.3%), which passes the limit of 5% that was set beforehand, as do its trends."], "members": [{"member": "ScH3", "ωB97M-V": 10.1, "PBE0-D3(BJ)": 9.81, "r²SCAN-D4": 9.69, "B2GP-PLYP-D3(BJ)": 10.01, "CCSD(T)": 10.13}, {"member": "ScH2(NH2)", "ωB97M-V": 9.61, "PBE0-D3(BJ)": 9.28, "r²SCAN-D4": 9.09, "B2GP-PLYP-D3(BJ)": 9.47, "CCSD(T)": 9.64}, {"member": "Sc(NH2)3", "ωB97M-V": 9.04, "PBE0-D3(BJ)": 8.45, "r²SCAN-D4": 8.13, "B2GP-PLYP-D3(BJ)": 8.86, "CCSD(T)": 9.1}], "agreement": {"margin": 0.05, "all methods": {"on_each_member's_sign": {"agree": 3, "disagree": 0}, "on_each_pair's_order": {"agree": 3, "disagree": 0}}, "PBE0-D3(BJ) against ωB97M-V": {"on_each_member's_sign": {"agree": 3, "disagree": 0}, "on_each_pair's_order": {"agree": 3, "disagree": 0}, "mean_difference": -0.403, "mean_absolute_difference_as_percent_of_the_mean_size": 4.2, "mean_absolute_difference_in_changes_between_members_as_percent_of_their_mean_size": 28.3}, "r²SCAN-D4 against ωB97M-V": {"on_each_member's_sign": {"agree": 3, "disagree": 0}, "on_each_pair's_order": {"agree": 3, "disagree": 0}, "mean_difference": -0.613, "mean_absolute_difference_as_percent_of_the_mean_size": 6.4, "mean_absolute_difference_in_changes_between_members_as_percent_of_their_mean_size": 47.2}, "B2GP-PLYP-D3(BJ) against ωB97M-V": {"on_each_member's_sign": {"agree": 3, "disagree": 0}, "on_each_pair's_order": {"agree": 3, "disagree": 0}, "mean_difference": -0.137, "mean_absolute_difference_as_percent_of_the_mean_size": 1.4, "mean_absolute_difference_in_changes_between_members_as_percent_of_their_mean_size": 8.5}, "CCSD(T) against ωB97M-V": {"on_each_member's_sign": {"agree": 3, "disagree": 0}, "on_each_pair's_order": {"agree": 3, "disagree": 0}, "mean_difference": 0.04, "mean_absolute_difference_as_percent_of_the_mean_size": 0.4, "mean_absolute_difference_in_changes_between_members_as_percent_of_their_mean_size": 2.8}}}, {"quantity": "the adiabatic ionisation energy, in eV", "methods_and_checks": ["Single points in PySCF, in a triple-zeta basis with diffuse functions (quadruple zeta for CCSD(T)), on ωB97X-D3(BJ) structures, with a shared spin–orbit shift and, unless the value is vertical, zero-point energy. A member may never have been made. Each ion has the lowest form that any start reached. Other isomers weren't searched for, and may lie lower. The check that follows covers only the members that are marked as within it. On 23 measured adiabatic ionisation energies of transition metals' compounds (small oxides, carbonyls, Cp compounds and three monofluorides), ωB97M-V is off by a mean of 0.22 eV (2.9%), which passes the limit of 5% that was set beforehand, as do its trends."], "members": [{"member": "ScH3", "note": "ScH3⁺ has 1 new H–H contact at a bonding distance (0.76 Å). So this value isn't comparable with an intact ion's.", "ωB97M-V": 7.25, "PBE0-D3(BJ)": 7.2, "r²SCAN-D4": 7.27, "B2GP-PLYP-D3(BJ)": 7.29, "CCSD(T)": 7.48}, {"member": "ScH2(NH2)", "note": "ScH2(NH2)⁺ has 1 new N–H contact at a bonding distance (1.02 Å). So this value isn't comparable with an intact ion's.", "ωB97M-V": 6.87, "PBE0-D3(BJ)": 6.8, "r²SCAN-D4": 6.91, "B2GP-PLYP-D3(BJ)": 6.96, "CCSD(T)": 7.13}, {"member": "Sc(NH2)3", "ωB97M-V": 8.39, "PBE0-D3(BJ)": 8.12, "r²SCAN-D4": 7.95, "B2GP-PLYP-D3(BJ)": 8.38, "CCSD(T)": 8.47}], "agreement": {"margin": 0.05, "all methods": {"on_each_member's_sign": {"agree": 3, "disagree": 0}, "on_each_pair's_order": {"agree": 3, "disagree": 0}}, "PBE0-D3(BJ) against ωB97M-V": {"on_each_member's_sign": {"agree": 3, "disagree": 0}, "on_each_pair's_order": {"agree": 3, "disagree": 0}, "mean_difference": -0.13, "mean_absolute_difference_as_percent_of_the_mean_size": 1.7, "mean_absolute_difference_in_changes_between_members_as_percent_of_their_mean_size": 14.5}, "r²SCAN-D4 against ωB97M-V": {"on_each_member's_sign": {"agree": 3, "disagree": 0}, "on_each_pair's_order": {"agree": 3, "disagree": 0}, "mean_difference": -0.127, "mean_absolute_difference_as_percent_of_the_mean_size": 2.2, "mean_absolute_difference_in_changes_between_members_as_percent_of_their_mean_size": 31.6}, "B2GP-PLYP-D3(BJ) against ωB97M-V": {"on_each_member's_sign": {"agree": 3, "disagree": 0}, "on_each_pair's_order": {"agree": 3, "disagree": 0}, "mean_difference": 0.04, "mean_absolute_difference_as_percent_of_the_mean_size": 0.6, "mean_absolute_difference_in_changes_between_members_as_percent_of_their_mean_size": 6.6}, "CCSD(T) against ωB97M-V": {"on_each_member's_sign": {"agree": 3, "disagree": 0}, "on_each_pair's_order": {"agree": 3, "disagree": 0}, "mean_difference": 0.19, "mean_absolute_difference_as_percent_of_the_mean_size": 2.5, "mean_absolute_difference_in_changes_between_members_as_percent_of_their_mean_size": 11.8}}}, {"quantity": "the adiabatic electron affinity, in eV", "methods_and_checks": ["Single points in PySCF, in a triple-zeta basis with diffuse functions (quadruple zeta for CCSD(T)), on ωB97X-D3(BJ) structures, with a shared spin–orbit shift and, unless the value is vertical, zero-point energy. A member may never have been made. Each ion has the lowest form that any start reached. Other isomers weren't searched for, and may lie lower. The check that follows covers only the members that are marked as within it. On 36 measured adiabatic electron affinities of transition metals' compounds (mostly oxides and carbonyls, with only two halides), ωB97M-V is off by a mean of 0.20 eV (9.8%), which passes the limit of 12% that was set beforehand, as do its trends."], "members": [{"member": "ScH3", "ωB97M-V": 0.9, "PBE0-D3(BJ)": 0.94, "r²SCAN-D4": 1.0, "B2GP-PLYP-D3(BJ)": 0.81, "CCSD(T)": 0.8}, {"member": "ScH2(NH2)", "ωB97M-V": 0.46, "PBE0-D3(BJ)": 0.57, "r²SCAN-D4": 0.65, "B2GP-PLYP-D3(BJ)": 0.48, "CCSD(T)": 0.5}, {"member": "Sc(NH2)3", "note": "In ωB97M-V the anion lies above the neutral and a free electron, so it's at best metastable.", "ωB97M-V": -0.04, "PBE0-D3(BJ)": 0.11, "r²SCAN-D4": 0.15, "B2GP-PLYP-D3(BJ)": 0.07, "CCSD(T)": 0.15}], "agreement": {"margin": 0.05, "all methods": {"on_each_member's_sign": {"agree": 2, "disagree": 0, "too_close_to_tell": 1}, "on_each_pair's_order": {"agree": 3, "disagree": 0}}, "PBE0-D3(BJ) against ωB97M-V": {"on_each_member's_sign": {"agree": 2, "disagree": 0, "too_close_to_tell": 1}, "on_each_pair's_order": {"agree": 3, "disagree": 0}, "mean_difference": 0.1, "mean_absolute_difference_as_percent_of_the_mean_size": 21.4, "mean_absolute_difference_in_changes_between_members_as_percent_of_their_mean_size": 11.7}, "r²SCAN-D4 against ωB97M-V": {"on_each_member's_sign": {"agree": 2, "disagree": 0, "too_close_to_tell": 1}, "on_each_pair's_order": {"agree": 3, "disagree": 0}, "mean_difference": 0.16, "mean_absolute_difference_as_percent_of_the_mean_size": 34.3, "mean_absolute_difference_in_changes_between_members_as_percent_of_their_mean_size": 9.6}, "B2GP-PLYP-D3(BJ) against ωB97M-V": {"on_each_member's_sign": {"agree": 2, "disagree": 0, "too_close_to_tell": 1}, "on_each_pair's_order": {"agree": 3, "disagree": 0}, "mean_difference": 0.0133, "mean_absolute_difference_as_percent_of_the_mean_size": 15.7, "mean_absolute_difference_in_changes_between_members_as_percent_of_their_mean_size": 21.3}, "CCSD(T) against ωB97M-V": {"on_each_member's_sign": {"agree": 2, "disagree": 0, "too_close_to_tell": 1}, "on_each_pair's_order": {"agree": 3, "disagree": 0}, "mean_difference": 0.0433, "mean_absolute_difference_as_percent_of_the_mean_size": 23.6, "mean_absolute_difference_in_changes_between_members_as_percent_of_their_mean_size": 30.9}}}, {"quantity": "the peak of the total cross section for ionisation by electrons, in Å²", "methods_and_checks": ["The binary-encounter-Bethe (BEB) model, on PySCF's Hartree–Fock orbitals with its threshold moved to DFT's ionisation energy, or on G₀W₀'s levels from ωB97X-D3(BJ). Both have core potentials beyond Ne. On 1 measured peak cross section of a transition metal's compound, BEB on Hartree–Fock's levels is off by 0.30 Å² (2.0%), but that is too few to judge."], "members": [{"member": "ScH3", "BEB on Hartree–Fock's levels": 5.88, "BEB on G₀W₀'s levels": 5.87}, {"member": "ScH2(NH2)", "BEB on Hartree–Fock's levels": 7.5, "BEB on G₀W₀'s levels": 8.08}, {"member": "Sc(NH2)3", "BEB on Hartree–Fock's levels": 11.6, "BEB on G₀W₀'s levels": 13.1}], "agreement": {"BEB on G₀W₀'s levels against BEB on Hartree–Fock's levels": {"on_each_member's_sign": {"agree": 3, "disagree": 0}, "on_each_pair's_order": {"agree": 3, "disagree": 0}, "mean_difference": 0.69, "mean_absolute_difference_as_percent_of_the_mean_size": 8.4, "mean_absolute_difference_in_changes_between_members_as_percent_of_their_mean_size": 26.4}}}, {"quantity": "the mean static electronic polarisability, in Å³", "methods_and_checks": ["ωB97M-V without its VV10 term, in PySCF, with all electrons in x2c-TZVPPall and diffuse functions. The polarisability is the electronic part alone, from the dipole in small static fields. The check that follows covers only the members that are marked as within it. On 16 measured polarisabilities (of hydrides, halides, three metallocenes and OsO4), ωB97M-V is off by a mean of 0.31 Å³ (3.6%), which passes the limit of 6% that was set beforehand, as do its trends."], "members": [{"member": "ScH3", "ωB97M-V": 6.77}, {"member": "ScH2(NH2)", "ωB97M-V": 7.96}, {"member": "Sc(NH2)3", "ωB97M-V": 9.92}]}]}